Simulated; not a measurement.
{"fragment": "Ru(C2H5)Cp(CO)", "formula": "RuC8H10O", "abbreviations": {"Cp": "cyclopentadienyl, C5H5"}, "face": "Ru(10-15)", "about": "Part of a network of reactions for the thermal atomic layer deposition of Ru on itself. The slab was cut from the crystal at rev-vdW-DF2's lattice (a = 2.711, c = 4.276 Å), and is 7.2 Å thick, with its lowest 50% of atoms held. It has narrow (0001) terraces, between steps of both close-packed sorts. In rev-vdW-DF2's tests of this slab with Cl, CO and an adatom, a finer k-mesh than the energies' moved an energy of adsorption by up to 0.01 eV (0.6%), a wider cell (where the site was the same) by 0.01 eV (0.6%), and more held layers by 0.13 eV (7.0%), where the percentages are of those energies' mean size.", "method": "Plane-wave PAW DFT. rev-vdW-DF2 made the structures and vibrations, from starts that learned potentials proposed, and r²SCAN+rVV10, optB88-vdW and RPBE are single points on those structures. optB88-vdW is close kin to rev-vdW-DF2, so their agreement shows little, and RPBE has no dispersion, so it binds large fragments too weakly. A star marks what is adsorbed. Each fragment is alone in its cell on a clean face, where a film that grows is crowded and rough. Energies are electronic, with no zero-point energy unless they say so. The slab is Ru100, with its lowest 50 atoms held, in a cell of 1.69 nm² by 25 Å, with a dipole correction. Its k-mesh is 2×2 shifted for structures and 2×2 shifted for energies, which are extrapolated from a Gaussian smearing of 0.2 eV. Each energy had a search for lower electronic states. rev-vdW-DF2's also tested for a magnet, and the other methods have spin only where it found one. Free molecules and solids were relaxed in rev-vdW-DF2 too, in cells and meshes of their own, and each method has one cutoff for them and the slab. Atoms count as bonded within 1.22 times the sum of their covalent radii plus 0.1 Å, and hollows of different stacking aren't told apart. Wavenumbers are with the slab held still, so by the reduced mass the stretch of a bond to one of its atoms is too low, by up to about half where that atom is much the lighter.", "search": "The learned potential PET-MAD relaxed 112 starts, which were made by docking it at random sites. It then tried 96 changes to the lowest. Another learned potential relaxed 144 more starts. DFT relaxed 5 of the proposed structures. Its state came from none of those searches' starts, but from a second search or a saddle's descent.", "known_errors": ["Against 9 binding energies of H, O and small molecules on Ru, Rh and Ir, derived from measurements, the mean absolute error was 0.33 eV (29% of the mean size) in rev-vdW-DF2, 0.49 (43%) in r²SCAN+rVV10, 0.33 (29%) in optB88-vdW and 0.29 (25%) in RPBE. In rev-vdW-DF2, all of them were too strong. RPBE's error is mostly that of NH₃ and two alkanes, which it binds too weakly or not at all. In rev-vdW-DF2, 7 differences between them of over 0.2 eV (0.61 on average) were 25% off, and 100% had the right sign. So rev-vdW-DF2 missed our pass mark (0.2 eV and 25%, with differences under 50% off and 85% right in sign). Trends between faces are barely tested. No measured case had a halogen, a precursor or a large ligand, or was on Mo or a compound.", "In all 26 whole reactions that were checked against tabulated enthalpies (of metal halides, carbonyls and RuO₄), all four methods put the way from the gaseous precursor to the film too far uphill, by a mean 1.6 to 1.9 eV a molecule (47% to 57% of the mean size). Their spread doesn't show this error, and how it's shared among the steps is unknown.", "A random 75 early fragments were searched again, about three times as hard and from another seed. In rev-vdW-DF2 that found a state over 0.1 eV lower (3% of a mean formation energy) in 6 of them, by at most 0.8 eV. The larger ones among them had had about 50 to 65 starts on PET-MAD, where later ones have 112."], "first_starts_that_became_something_else_on_PET-MAD": {"Ru(C2H5)(Cp)* + CO*": 4, "Ru(cyclo[CCHCHCHCH])(C2H5)(CO)* + H*": 3, "RuH(cyclo[CCHCHCHCH])(C2H5)(CO)*": 2, "Ru(cyclo[CCHCHCHCH])(C2H5)* + CO* + H*": 1, "others": 1}, "formation_energy_eV": {"reaction": "Ru(solid) + 8 CH4(g) + H2O(g) → Ru(C2H5)Cp(CO)* + 12 H2(g)", "rev-vdW-DF2": 5.36, "r²SCAN+rVV10": 5.97, "optB88-vdW": 5.41, "RPBE": 8.47, "range": "3.11 eV, 49% of their mean size (0.61 eV without RPBE)", "signs": "agree"}, "in_rev-vdW-DF2": {"bonded": "Ru to 5 Ru; C to 1 Ru (×7); H to 1 Ru", "bonds_to_the_slab_Å": {"Ru1–Ru(s)": [2.55, 2.58, 2.67, 2.73, 2.8], "C2–Ru(s)": [2.35], "H3–Ru(s)": [1.9], "C9–Ru(s)": [2.19], "C11–Ru(s)": [2.3], "C13–Ru(s)": [2.21], "C15–Ru(s)": [2.26], "C17–Ru(s)": [2.23], "C19–Ru(s)": [2.02]}, "own_bonds_Å": {"Ru1–C2": 2.15, "C2–H3": 1.17, "C2–C5": 1.53, "Ru1–C9": 2.43, "Ru1–H10": 1.95, "C9–H10": 1.15, "C9–C11": 1.49, "C11–C13": 1.43, "C13–C15": 1.46, "C9–C17": 1.49, "C15–C17": 1.43, "Ru1–C19": 2.0, "C19–O20": 1.2}, "bader_charge_e": -0.75, "bader_charges_e": {"Ru1": 0.36, "C2": -0.26, "C5": 0.02, "C9": -0.19, "C11": -0.11, "C13": -0.12, "C15": -0.12, "C17": -0.12, "C19": 0.64, "O20": -1.11}, "work_function_eV": {"clean": 4.87, "with_it": 4.46}, "d_band_centre_of_the_bonded_atoms_when_clean_eV": -1.42, "largest_move_of_a_slab_atom_Å": 0.15, "wavenumbers_cm-1": "59 75 84 94 104 124 142 155 163 171 201 231 257 288 309 331 336 397 418 445 545 573 596 717 728 748 757 817 853 876 884 900 957 980 985 1006 1036 1123 1140 1150 1209 1224 1315 1334 1348 1364 1418 1426 1450 1669 2218 2438 2900 2946 2959 2982 3079 3088 3097 3102", "poses_and_their_eV_above_it_on_the_structures_mesh": [["Ru to 5 Ru; C to 1 Ru (×7); H to 1 Ru", 0.0], ["Ru to 5 Ru; C to 1 Ru (×7); H to 1 Ru", 0.38], ["Ru to 5 Ru; C to 1 Ru (×4); C to 2 Ru; O to 1 Ru", 0.53]], "structure_Å": "Ru1 0.00 0.00 0.71; C2 0.62 1.54 2.09; H3 1.39 2.36 1.78; H4 1.23 1.03 2.85; C5 -0.58 2.26 2.69; H6 -1.18 1.57 3.31; H7 -0.27 3.10 3.34; H8 -1.25 2.67 1.92; C9 -1.93 -1.21 1.57; H10 -1.09 -0.71 2.17; C11 -2.03 -2.67 1.84; H12 -1.15 -3.27 2.09; C13 -3.37 -2.98 2.19; H14 -3.70 -3.90 2.67; C15 -4.15 -1.74 2.19; H16 -5.13 -1.66 2.65; C17 -3.28 -0.65 1.88; H18 -3.43 0.38 2.20; C19 1.43 -1.33 1.15; O20 1.47 -2.20 1.98; Ru(s) -0.64 1.00 -1.54; Ru(s) 0.67 -1.44 -1.50; Ru(s) -1.95 -1.26 -0.62; Ru(s) 1.31 2.07 -0.10; Ru(s) 2.65 -0.36 -0.12; Ru(s) -3.19 -3.53 0.06; Ru(s) -4.51 -1.08 0.06"}, "notes_on_the_results": {"doubts": ["It has a ring that lies on the slab, and holds its Ru by only one carbon, so it's well on the way to splitting."]}, "run_times": ["a search for a fragment's poses with the learned potential PET-MAD (120 atoms): 1,205 s on 16 vCPUs (Intel Xeon).", "relaxations with a learned potential, and not DFT (120 atoms): 35 s on one shared H100.", "rev-vdW-DF2 relaxation of a slab, 6 runs (100 to 120 atoms): 60 to 3,809 s each on 16 vCPUs (AMD EPYC, Intel Xeon).", "rev-vdW-DF2 single point on a slab, with a search for lower electronic states, 3 runs (100 to 120 atoms): 44 to 1,397 s each on 16 vCPUs (AMD EPYC, Intel Xeon).", "r²SCAN+rVV10 single point on a slab, with a search for lower electronic states, 2 runs (100 to 120 atoms): 226 to 374 s each on 16 vCPUs (AMD EPYC).", "optB88-vdW single point on a slab, with a search for lower electronic states, 2 runs (100 to 120 atoms): 54 to 79 s each on 16 vCPUs (AMD EPYC).", "RPBE single point on a slab, with a search for lower electronic states, 2 runs (100 to 120 atoms): 59 to 110 s each on 16 vCPUs (Intel Xeon).", "rev-vdW-DF2 force constants of an adsorbate by finite differences in the DFT code, 4 runs (120 atoms): 1,054 to 1,565 s each on 16 vCPUs (AMD EPYC, Intel Xeon)."]}